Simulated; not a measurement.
{"formula": "Ce3Ga", "space_group": "Pm-3m", "property": "surface energy and work function", "of": {"face": "(1 1 0)", "termination": "half a plane of Ce, with CeGa at 1.66 Å beneath it as cut"}, "method": {"name": "r²SCAN on a slab", "program": "dft", "known_error": "In our r²SCAN tests on four faces of Fe and Ni, work functions were 0.25 to 1.0 eV too low, and Fe's mean surface energy matched measurement; other magnets' are untested."}, "notes": ["The slab was started in the crystal's magnetic order, and no other was tried at the face.", "Its f electrons can settle in other orbitals than the crystal's, which isn't checked directly. In our tests that moved a metal's surface energy by about 0.1 J/m², and made an oxide's far too high.", "The surface stress is rough: in our test on one face of a metal, it went from 0.8 to 1.9 N/m with the mesh and the thickness.", "The moments are sizes, for each element's outermost atoms, however deep those lie. Each is within a sphere whose radius is about 0.4 of its atom's shortest bond, so a change in that bond at the face changes the value by that alone.", "The cut leaves half of one plane on each side, and a face that ends in a whole plane can have very different values.", "The cut breaks 25.6 Ce–Ce (3.32 Å) and 19.2 Ce–Ga (3.32 Å) bonds per nm², for the two new faces together.", "The slab is bare and stoichiometric. A learned potential (PET-OMat) chose its cut and starting positions, from which r²SCAN relaxed it, with its middle held. A reconstruction may have been missed, and no other thickness was tried.", "The remaining notes are on the crystal's structure and ground state.", "r²SCAN leaves the 4f electron of trivalent Ce at the Fermi level, which can make an insulator a metal. A partly filled 4f shell has several states in r²SCAN, and a calculation can end in one that is up to 0.1 eV per atom above the lowest.", "r²SCAN can give a metal moments that are too large, or that the real one lacks, and can choose the wrong order."], "caution": "Some of these results are doubtful; see the notes after them.", "values": {"surface_energy_J_per_m2": 1.15, "work_function_eV": 2.95, "tensile_surface_stress_averaged_over_directions_N_per_m": 1.8, "outer_atoms_move_out_from_slab_middle_A": {"Ce": -0.6}, "moment_within_spheres_of_topmost_atoms_μB": {"Ce": 0.85}, "their_moment_within_spheres_in_the_crystal_μB": {"Ce": 1.12}}, "structure": {"cell": {"a": 4.7}, "sites": [["Ce", "3c", 0, 0.5, 0.5], ["Ga", "1a", 0, 0, 0]], "relaxed_in": "r²SCAN", "starting_structure": "a calculated one from the Materials Project", "slab": {"atoms": 16, "thickness_A": 13.3, "surface_cell": {"a": 4.7, "b": 6.65, "gamma": 90.0}}}, "ground_state": {"method": "r²SCAN", "program": "dft", "energy_above_hull_meV_per_atom": 3, "magnetic_order": "ferromagnetic"}, "notes_on_the_results": {"notes": ["Those differ slightly, which adds to the error of any difference between the runs, and can by itself fail a check.", "The remaining notes are on the crystal's structure and ground state.", "Learned potentials relaxed some other structures of this formula and put them higher, and DFT didn't calculate them, so one may still be lower."]}, "run_times": {"this_property": ["The learned potential PET-OMat, first guess at the structure, which DFT may not use (4 atoms): 6 s on 4 vCPUs (Intel Xeon).", "The learned potential PET-OMat, screening and relaxations of candidate slabs, 3 runs (at most 96 atoms): from 32 s (1 face) to 2.1 min (9 faces) on 16 vCPUs, summing to 3.5 min.", "r²SCAN relaxation in a fixed cell, with its SCF unconverged (12 atoms, 64 k-points, spin-polarised, cell with vacuum): 8.9 min on 16 vCPUs (Intel Xeon).", "r²SCAN relaxation in a fixed cell (12 atoms, 64 k-points, spin-polarised, cell with vacuum, 9 steps): 9.8 min on one H100 GPU.", "r²SCAN relaxation in a fixed cell (24 atoms, 32 k-points, spin-polarised, cell with vacuum, 6 steps): 64 min on 16 vCPUs (AMD EPYC).", "r²SCAN single point, with its SCF unconverged (12 atoms, 144 k-points, spin-polarised, cell with vacuum): 79 min on 4 vCPUs (Intel Xeon 6975P-C).", "r²SCAN single point (12 atoms, 144 k-points, spin-polarised, cell with vacuum): 7.4 min on one H100 GPU.", "r²SCAN single point (24 atoms, 72 k-points, spin-polarised, cell with vacuum): 52 min on 16 vCPUs (Intel Xeon).", "r²SCAN single point, 4 runs (spin-polarised): from 79 s (4 atoms, 2,016 k-points) to 3.9 min (8 atoms, 1,008 k-points) on 4 vCPUs (Intel Xeon), summing to 8.4 min.", "r²SCAN single point, 2 runs (16 atoms, spin-polarised, cell with vacuum): 59 s (81 k-points) and 3.9 min (108 k-points) on 16 vCPUs (Intel Xeon).", "r²SCAN relaxation in a fixed cell, 2 runs (16 atoms, spin-polarised, cell with vacuum): 57 s (36 k-points, 5 steps) and 4.1 min (48 k-points, 6 steps) on 16 vCPUs (Intel Xeon).", "Together these used 43 vCPU-hours and 17 min of an H100.", "These runs were for 4 cuts of its faces together."]}}